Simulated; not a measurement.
{"formula": "Y2NiB4O10", "space_group": "P2_1/c", "property": "electric field gradients and quadrupole couplings", "method": {"name": "r²SCAN+U (U = 2.4 eV on Ni)", "program": "our DFT code", "known_error": "In our tests on 74 crystals, none a known magnet or with a U, 83 quadrupole couplings lay typically 10% from the measured ones, but small ones can be far off, and in four salts with nearly degenerate d orbitals Fe's Mössbauer splittings were mostly 1.6 to 3 times too large."}, "notes": ["The gradients are for atoms at rest. Vzz is the tensor's principal value of largest size. A coupling is the size of eQVzz/h, for the isotope's tabulated quadrupole moment Q (Stone, IAEA, INDC(NDS)-0833, 2021). A site's number counts its element's sites in the structure's order.", "The gradient at Ni is less sure than the known error says. In our repeats of gradients over 0.3 × 10²¹ V/m² that passed our other checks, our DFT code's and VASP's sizes differed by over a quarter at 17 of 48 sites of Ni and 12 of 44 of Ir, against 4% of all others.", "The gradients are those of the magnetic state, whose order, uneven filling of the orbitals or slight distortion can give a site a gradient or an asymmetry that the structure's symmetry forbids. Where it makes a site's atoms differ, the largest is given. An NQR line leaves out the hyperfine field of that order, which would split it.", "The remaining notes are on the crystal's structure and ground state.", "In our tests on oxides of divalent Mn or Ni, the gap in r²SCAN with a U was mostly too narrow, by up to 1.8 eV.", "r²SCAN+U can choose the wrong magnetic order, or give one to a crystal that really has none."], "caution": "Some of these results are doubtful; see the notes after them.", "structure": {"cell": {"a": 4.516, "b": 7.241, "c": 9.372, "beta": 91.37}, "sites": [["Y", "4e", 0.0041, 0.1011, 0.6653], ["Ni", "2a", 0, 0, 0], ["B", "4e", 0.4639, 0.0966, 0.1601], ["B", "4e", 0.4716, 0.7363, 0.0856], ["O", "4e", 0.2236, 0.5964, 0.3344], ["O", "4e", 0.2509, 0.6095, 0.0401], ["O", "4e", 0.3222, 0.5913, 0.6423], ["O", "4e", 0.3285, 0.1714, 0.2939], ["O", "4e", 0.3326, 0.2061, 0.0362]], "relaxed_in": "r²SCAN+U (U = 2.4 eV on Ni)", "starting_structure": "a guess, made by putting other elements into another crystal's structure, and relaxing or resizing it with learned potentials"}, "values": {"sites": {"Y": {"Vzz_1e21_V_per_m2": 8.02, "asymmetry": 0.25}, "Ni": {"Vzz_1e21_V_per_m2": -6.12, "asymmetry": 0.78, "isotope": "61Ni", "quadrupole_coupling_size_MHz": 24.0, "highest_NQR_line_MHz": 13.2}, "B1": {"Vzz_1e21_V_per_m2": -0.62, "asymmetry": 0.34, "Vzz_axis": "along a (towards a neighbouring O)", "isotope": "11B", "quadrupole_coupling_size_MHz": 0.61, "highest_NQR_line_MHz": 0.311}, "B2": {"Vzz_1e21_V_per_m2": -0.88, "asymmetry": 0.38, "Vzz_axis": "towards a neighbouring O", "isotope": "11B", "quadrupole_coupling_size_MHz": 0.864, "highest_NQR_line_MHz": 0.442}, "O1": {"Vzz_1e21_V_per_m2": 6.64, "asymmetry": 0.14, "isotope": "17O", "quadrupole_coupling_size_MHz": 4.11, "highest_NQR_line_MHz": 1.23}, "O2": {"Vzz_1e21_V_per_m2": 7.55, "asymmetry": 0.29, "isotope": "17O", "quadrupole_coupling_size_MHz": 4.67, "highest_NQR_line_MHz": 1.38}, "O3": {"Vzz_1e21_V_per_m2": 6.86, "asymmetry": 0.8, "isotope": "17O", "quadrupole_coupling_size_MHz": 4.25, "highest_NQR_line_MHz": 1.16}, "O4": {"Vzz_1e21_V_per_m2": 8.22, "asymmetry": 0.59, "isotope": "17O", "quadrupole_coupling_size_MHz": 5.09, "highest_NQR_line_MHz": 1.44}, "O5": {"Vzz_1e21_V_per_m2": 7.52, "asymmetry": 0.85, "isotope": "17O", "quadrupole_coupling_size_MHz": 4.66, "highest_NQR_line_MHz": 1.26}}}, "ground_state": {"method": "r²SCAN+U", "program": "our DFT code", "energy_above_hull_meV_per_atom": 0, "magnetic_order": "ferromagnetic", "kind_of_order_is_decided_in_this_method": false}, "notes_on_the_results": {"notes": ["By Löwdin's projections, B1's p orbital along the axis of Vzz holds 0.62 electrons, and the two across it 0.59 each on average; B2's p orbital along the axis of Vzz holds 0.62 electrons, and the two across it 0.58 each on average. These counts move charge from anions to cations, so they compare only between sites with like neighbours, and to about 0.03 electron. In our tests an imbalance of under 0.2 electron followed the gradient poorly.", "Where the asymmetry is near 1, Vzz's sign and axis say little.", "The remaining notes are on the crystal's structure and ground state.", "The magnetic order is undecided, since the lowest states are too close to rank with confidence.", "The gap depends on the order: in r²SCAN+U and on the same k-points, another state, with opposed spins and no net moment, has a gap that is 0.09 eV wider."]}, "run_times": {"this_property": ["Our DFT code, r²SCAN+U single point with electric field gradients (34 atoms, 120 k-points, spin-polarised): 47 s on 16 vCPUs (AMD EPYC).", "Our DFT code, r²SCAN+U single point (34 atoms, 120 k-points, spin-polarised): 64 s on 16 vCPUs (AMD EPYC).", "Together these used 30 vCPU-minutes."]}}